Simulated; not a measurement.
{"formula": "C6H6", "space_group": "Pbca", "property": "effective masses", "method": {"name": "r²SCAN+rVV10 without spin–orbit coupling or phonons, as the bare bands' conductivity masses, averaged over each edge's carriers at 300 K", "program": "The DFT code and BoltzTraP2 26.3.1", "known_error": "We have no test on crystals of molecules, whose masses depend strongly on the functional, and whose real carriers often hop as small polarons."}, "notes": ["A carrier's mass is the harmonic mean over directions.", "The distance to the next band is the least at one k-point, among the states within 0.1 eV of the edge.", "Coordinates of k are in the reciprocal axes of the conventional cell.", "The remaining notes are on the crystal's structure and ground state.", "In a crystal of molecules, the gap in r²SCAN+rVV10 was typically 35 to 45% narrower than by G₀W₀ in our tests."], "caution": "The crystal's structure or ground state is in some doubt; see the notes after the results.", "values": {"electron_mass_mₑ": 2.1, "electron_masses_by_direction_mₑ": {"along a": 1.9, "along c": 2.1, "along b": 2.5}, "electron_density_of_states_mass_mₑ": 5.2, "effective_density_of_conduction_states_at_300_K_per_cm3": 3e+20, "conduction_bottom_at": "zone-boundary point k = (0.5, 0.5, 0.5)", "distance_to_the_next_conduction_band_eV": 0.0, "hole_mass_mₑ": 2.9, "hole_masses_by_direction_mₑ": {"along b": 1.6, "along a": 2.8, "along c": 28}, "hole_density_of_states_mass_mₑ": 4.1, "effective_density_of_valence_states_at_300_K_per_cm3": 2.1e+20, "valence_top_at": "Γ", "distance_to_the_next_valence_band_eV": 0.0}, "structure": {"cell": {"a": 6.575, "b": 7.322, "c": 9.195}, "sites": [["C", "8c", 0.0082, 0.0619, 0.1431], ["C", "8c", 0.1258, 0.6425, 0.455], ["C", "8c", 0.1341, 0.58, 0.5978], ["H", "8c", 0.015, 0.1094, 0.2547], ["H", "8c", 0.2233, 0.7544, 0.4215], ["H", "8c", 0.2398, 0.6418, 0.6737]], "relaxed_in": "r²SCAN+rVV10", "starting_structure": "a measured one from the Crystallography Open Database"}, "ground_state": {"method": "r²SCAN+rVV10", "program": "dft", "energy_above_hull_meV_per_atom": 139, "magnetic_order": "none"}, "notes_on_the_results": {"notes": ["Four bands meet at the conduction bottom, to within 5 meV.", "The remaining notes are on the crystal's structure and ground state.", "Its volume ends 10% smaller than in the measured structure from which it began. The calculation leaves out thermal and zero-point expansion.", "Another structure of this formula, one from the Materials Project in space group P-3m1, whose strongest bonds, judged by their lengths, form layers, lies 100 meV per atom below the crystal."]}, "run_times": {"this_property": ["r²SCAN+rVV10 single point with band energies, 5 runs (48 atoms, 24 k-points): from 7 s (bands at 30 k-points) to 30 s (bands at 320 k-points) on 16 vCPUs (AMD EPYC), summing to 98 s.", "BoltzTraP2, band interpolation and Boltzmann transport (48 atoms, 14 bands, 428 irreducible k-points): 5 s on 4 vCPUs (AMD EPYC).", "Together these used 26 vCPU-minutes."]}}